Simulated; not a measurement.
{"material": "P6₃/mmc PtSn(10-11) on P4₂/mnm IrO₂(110)", "family": "joints between two conductors", "design": {"substrate": "IrO2", "film": "PtSn", "fit": 1}, "method": "One abrupt interface between two stoichiometric slabs in vacuum, at 0 K, with the film strained to the substrate. Each crystal was relaxed beforehand in r²SCAN+rVV10 in VASP. The learned potential PET-MAD ranked its faces and endings, and with D3 chose the arrangement, and but for a ferromagnet set the film's thinning and inner displacements and each slab's far face, which DFT holds as they are. r²SCAN+rVV10 in our DFT code (PAW, 480 eV, dipole correction) relaxed up to 6 Å on each side of the interface, and the same atoms of each slab alone, for up to three pairs of endings. The values are those of the pair with the highest work of separation less what its two cuts cost in the potential.", "check_against_measurements": {"summary": "The works were compared with published values for 30 pairs. The 6 pairs of solid elements, whose values rest on estimated surface energies, were 0.27 J/m² off (root mean square), but the 24 of a metal on a carbide, nitride or boride, mostly measured as liquid drops and then raised by 28% (the median by which the solid metals' calculated surface energies exceed their liquids' measured surface tensions), were 1.3 J/m² too high on average, and their differences hardly beat predicting none (1.15 against 1.26 J/m²). The work functions of 41 faces, nearly all of elements, were 0.31 eV off, and 0.11 eV too low on average. Works between other compounds, and the distance, are unchecked. About a fifth of the library was added after this comparison: most of its magnets, ordered alloys and semimetals, every crystal of over 24 atoms, and those with Pr, Nd or a noble gas.", "properties": {"work of separation": {"bar": "missed, with an error in a change of 1.18 J/m², against a bar of 0.45 and 1.44 for predicting no change", "least_change_taken_as_resolved": "1.45 J/m²"}, "contact potential": {"bar": "missed, with an error in a change of 0.41 eV, against a bar of 0.30 and 0.82 for predicting no change", "least_change_taken_as_resolved": "0.45 eV"}}}, "known_limit": "Where a line on other endings gives only their values, their warnings weren't printed. Such an ending may have a field, charge in its bands, next to no gap or rearranged atoms, as about half of those in a test of junctions did.", "warnings": ["Nothing tests whether the two crystals would react, or whether this interface could be grown. Other faces, endings or oxygen contents can give very different values."], "substrate": {"formula": "IrO2", "space_group": "P4_2/mnm", "lattice_lengths_A": [4.47, 4.47, 3.159], "face": "(110)", "cells_in_the_ending": 1, "outer_planes_before_relaxing": "O, Ir₂O₂ at 1.2 Å, O at 2.4 Å", "bare_work_function_eV": 6.03}, "film": {"formula": "PtSn", "space_group": "P6_3/mmc", "lattice_lengths_A": [4.128, 4.128, 5.466], "face": "(10-11)", "cells_in_the_ending": 1, "outer_planes_before_relaxing": "PtSn, Sn at 0.5 Å, Pt at 1.7 Å, PtSn at 3.1 Å", "bare_work_function_eV": 4.53}, "fit": "3 cells of PtSn(10-11) on 4 of IrO₂(110), with [01-1-1] along [1-12], in 79.9 Å² and 144 atoms; the film is strained by +2.0% and −3.2% in the plane and +0.9% along its normal", "values": {"work_of_separation_J_per_m2": 2.36, "shortest_distance_across_A": 2.1, "contact_potential_eV": -1.51}, "standard_errors": {}, "definitions": {"work_of_separation_J_per_m2": "The energy to part the interface into two relaxed slabs, with the film still strained.", "shortest_distance_across_A": "The shortest distance between an atom of the substrate and one of the film.", "contact_potential_eV": "The film's work function less the substrate's, on the bare faces that join."}, "search": ["the learned potential PET-MAD, with D3's dispersion, relaxed 32 placings of 2 pairs of endings, and has a work of separation of 2.32 J/m² for this one", "IrO₂ ends, before relaxing and in one cell of its face, in O, Ir₂O₂ at 1.2 Å, O at 2.4 Å", "PtSn ends, before relaxing and in one cell of its face, in PtSn, Sn at 0.5 Å, Pt at 1.7 Å, PtSn at 3.1 Å"], "other_endings": ["in the same DFT with PtSn ending in Pt, PtSn at 1.4 Å, Sn at 1.7 Å, Pt at 3.0 Å, which ranks 0.30 J/m² behind: contact potential −1.21 eV and work of separation 2.06 J/m²"], "bonding": "shortest distance across 2.10 Å (Sn–O, the film's atom first); contacts within 1.17 times their covalent radii and 0.7 Å of both atoms' shortest: Sn–O 6.3 per nm² at 2.10–2.28 Å, Pt–Ir 5.0 per nm² at 2.67–3.07 Å, Sn–Ir 1.3 per nm² at 3.24 Å", "structure": {"cell_A": [[6.318, 6.322, 0.0], [-6.318, 6.322, 0.0], [0.0, 0.0, 38.4]], "symbols": "O Ir Ir O O O O Ir Ir O O O O Ir Ir O O O O Ir Ir O O O O Ir Ir O O O O Ir Ir O O O O Ir Ir O O O O Ir Ir O O O O Ir Ir O O O O Ir Ir O O O O Ir Ir O O O O Ir Ir O O O O Ir Ir O O O O Ir Ir O O O O Ir Ir O O O O Ir Ir O O O Pt Sn Pt Sn Pt Sn Pt Sn Pt Sn Pt Sn Pt Sn Pt Sn Pt Sn Pt Sn Pt Sn Pt Sn Pt Sn Pt Sn Pt Sn Pt Sn Pt Sn Pt Sn Pt Sn Pt Sn Pt Sn Pt Sn Pt Sn Pt Sn", "substrate_atoms": 96, "positions_from_the_learned_potential_A": [[-3.16, 6.34, 7.36], [3.16, 3.18, 8.6], [-1.58, 6.34, 8.51], [-1.58, 8.3, 8.47], [-1.58, 10.7, 8.47], [-3.16, 6.33, 9.76], [-3.16, 9.46, 10.51], [-3.16, 6.32, 11.71], [-1.58, 9.48, 11.71], [4.74, 5.11, 11.7], [-1.58, 7.53, 11.71], [-3.16, 9.48, 12.93], [-3.16, 6.32, 13.67], [-3.16, 9.48, 14.88], [-1.58, 6.32, 14.9], [-1.58, 8.27, 14.89], [-1.58, 10.69, 14.88], [-3.18, 6.3, 16.1], [3.16, 3.19, 16.81], [-3.13, 6.34, 18.13], [-1.58, 9.44, 18.02], [4.74, 5.11, 18.42], [-1.58, 7.53, 17.92], [-3.15, 9.41, 19.31], [-0.0, 0.02, 7.36], [-0.0, 3.18, 8.6], [-4.74, 6.34, 8.51], [1.58, 1.98, 8.47], [1.58, 4.38, 8.47], [-0.0, 0.01, 9.76], [-0.0, 3.14, 10.51], [0.0, 12.64, 11.71], [1.58, 3.16, 11.71], [1.58, 5.11, 11.7], [-4.74, 7.53, 11.71], [-0.0, 3.16, 12.93], [0.0, 0.0, 13.67], [-0.0, 3.16, 14.88], [-4.75, 6.32, 14.91], [1.57, 1.95, 14.9], [1.58, 4.37, 14.88], [6.3, 6.3, 16.14], [-0.0, 3.17, 16.83], [0.03, 0.06, 18.2], [1.6, 3.18, 18.02], [1.59, 5.13, 18.15], [-4.71, 7.56, 18.08], [0.04, 3.25, 19.32], [-0.0, 6.34, 7.36], [-0.0, 9.5, 8.6], [1.58, 6.34, 8.51], [1.58, 8.3, 8.47], [1.58, 10.7, 8.47], [-0.0, 6.33, 9.76], [-0.0, 9.46, 10.51], [0.0, 6.32, 11.71], [1.58, 9.48, 11.71], [-4.74, 5.11, 11.7], [1.58, 7.53, 11.71], [-0.0, 9.48, 12.93], [-0.0, 6.32, 13.67], [0.0, 9.48, 14.88], [1.59, 6.32, 14.91], [1.59, 8.27, 14.9], [1.58, 10.69, 14.88], [0.02, 6.3, 16.1], [-0.01, 9.51, 16.81], [-0.03, 6.34, 18.13], [1.57, 9.5, 18.02], [-4.74, 5.13, 18.14], [1.56, 7.56, 18.08], [-0.01, 9.41, 19.31], [3.16, 6.34, 7.36], [-3.16, 3.18, 8.6], [4.74, 6.34, 8.51], [-1.58, 1.98, 8.47], [-1.58, 4.38, 8.47], [3.16, 6.33, 9.76], [3.16, 9.46, 10.51], [3.16, 6.32, 11.71], [-1.58, 3.16, 11.71], [-1.58, 5.11, 11.7], [4.74, 7.53, 11.71], [3.16, 9.48, 12.93], [3.16, 6.32, 13.67], [-3.16, 3.16, 14.88], [4.74, 6.32, 14.91], [-1.58, 1.95, 14.9], [-1.58, 4.37, 14.88], [3.18, 6.31, 16.14], [-3.16, 3.17, 16.83], [3.13, 6.38, 18.2], [-1.58, 3.21, 18.05], [-1.58, 5.13, 18.02], [4.74, 7.57, 18.23], [-3.2, 3.25, 19.32], [2.61, 3.15, 31.04], [4.73, 7.12, 30.06], [2.62, 5.46, 29.7], [-1.6, 10.08, 29.58], [2.61, 7.73, 28.26], [2.62, 5.37, 26.97], [-1.59, 9.99, 26.77], [-1.59, 1.96, 26.57], [4.72, 5.92, 25.29], [-1.59, 9.91, 23.97], [-1.59, 1.86, 23.84], [2.61, 6.46, 23.59], [2.55, 4.07, 22.26], [-1.59, 1.72, 21.05], [2.68, 6.41, 20.82], [4.73, 4.73, 20.65], [0.51, 9.47, 31.04], [-3.7, 7.12, 30.06], [0.51, 11.79, 29.7], [-3.7, 3.76, 29.58], [0.51, 1.41, 28.26], [0.52, 11.7, 26.97], [2.62, 9.99, 26.77], [-3.7, 8.29, 26.57], [-3.7, 5.93, 25.27], [2.62, 9.87, 24.02], [-3.67, 8.19, 23.82], [-5.79, 6.46, 23.59], [0.59, 10.39, 22.25], [-3.68, 8.04, 20.91], [-5.85, 6.41, 20.82], [-3.64, 4.77, 20.68], [-1.6, 3.15, 31.04], [0.51, 7.12, 30.06], [-1.59, 5.46, 29.7], [0.51, 3.76, 29.58], [-1.6, 7.73, 28.26], [-1.59, 5.37, 26.97], [0.52, 3.67, 26.77], [0.51, 8.29, 26.57], [0.51, 5.93, 25.27], [0.52, 3.55, 24.02], [0.49, 8.2, 23.82], [-1.59, 6.48, 23.5], [-1.59, 4.07, 22.29], [0.5, 8.04, 20.91], [-1.59, 6.44, 20.71], [0.46, 4.77, 20.68]], "relaxed_positions_A": [[-3.16, 6.34, 7.36], [3.16, 3.18, 8.6], [-1.58, 6.34, 8.51], [-1.58, 8.3, 8.47], [-1.58, 10.7, 8.47], [-3.16, 6.33, 9.76], [-3.16, 9.46, 10.51], [-3.16, 6.32, 11.71], [-1.58, 9.48, 11.71], [4.74, 5.11, 11.7], [-1.58, 7.53, 11.71], [-3.16, 9.48, 12.93], [-3.16, 6.32, 13.67], [-3.16, 9.49, 14.87], [-1.58, 6.32, 14.89], [-1.58, 8.27, 14.88], [-1.58, 10.7, 14.87], [-3.18, 6.31, 16.1], [3.17, 3.21, 16.8], [-3.13, 6.37, 18.1], [-1.58, 9.47, 18.01], [4.74, 5.14, 18.39], [-1.58, 7.56, 17.9], [-3.16, 9.46, 19.28], [-0.0, 0.02, 7.36], [-0.0, 3.18, 8.6], [-4.74, 6.34, 8.51], [1.58, 1.98, 8.47], [1.58, 4.38, 8.47], [-0.0, 0.01, 9.76], [-0.0, 3.14, 10.51], [0.0, 12.64, 11.71], [1.58, 3.16, 11.71], [1.58, 5.11, 11.7], [-4.74, 7.53, 11.71], [0.0, 3.16, 12.93], [0.0, 0.0, 13.67], [-0.0, 3.16, 14.88], [-4.75, 6.32, 14.9], [1.58, 1.95, 14.89], [1.58, 4.37, 14.87], [6.3, 6.31, 16.12], [-0.0, 3.19, 16.82], [0.03, 0.08, 18.2], [1.59, 3.21, 18.0], [1.58, 5.16, 18.11], [-4.71, 7.6, 18.04], [0.04, 3.26, 19.29], [-0.0, 6.34, 7.36], [-0.0, 9.5, 8.6], [1.58, 6.34, 8.51], [1.58, 8.3, 8.47], [1.58, 10.7, 8.47], [-0.0, 6.33, 9.76], [-0.0, 9.46, 10.51], [0.0, 6.32, 11.71], [1.58, 9.48, 11.71], [-4.74, 5.11, 11.7], [1.58, 7.53, 11.71], [0.0, 9.48, 12.93], [0.0, 6.32, 13.67], [-0.0, 9.49, 14.87], [1.59, 6.32, 14.9], [1.58, 8.27, 14.89], [1.58, 10.7, 14.87], [0.02, 6.31, 16.1], [-0.01, 9.54, 16.8], [-0.03, 6.37, 18.1], [1.57, 9.53, 18.0], [-4.74, 5.16, 18.11], [1.55, 7.6, 18.03], [0.0, 9.45, 19.28], [3.16, 6.34, 7.36], [-3.16, 3.18, 8.6], [4.74, 6.34, 8.51], [-1.58, 1.98, 8.47], [-1.58, 4.38, 8.47], [3.16, 6.33, 9.76], [3.16, 9.46, 10.51], [3.16, 6.32, 11.71], [-1.58, 3.16, 11.71], [-1.58, 5.11, 11.7], [4.74, 7.53, 11.71], [3.16, 9.48, 12.93], [3.16, 6.32, 13.67], [-3.16, 3.16, 14.88], [4.74, 6.32, 14.9], [-1.58, 1.95, 14.89], [-1.58, 4.37, 14.87], [3.18, 6.31, 16.12], [-3.15, 3.19, 16.82], [3.13, 6.4, 18.2], [-1.58, 3.23, 18.03], [-1.58, 5.15, 17.99], [4.74, 7.6, 18.2], [-3.19, 3.26, 19.29], [2.62, 3.1, 31.01], [4.73, 7.07, 30.02], [2.62, 5.42, 29.67], [-1.6, 10.03, 29.55], [2.62, 7.69, 28.23], [2.62, 5.33, 26.94], [-1.59, 9.95, 26.74], [-1.59, 1.92, 26.54], [4.73, 5.89, 25.27], [-1.59, 9.87, 23.93], [-1.59, 1.82, 23.79], [2.62, 6.45, 23.58], [2.57, 4.06, 22.25], [-1.59, 1.74, 20.9], [2.67, 6.43, 20.83], [4.73, 4.75, 20.64], [0.51, 9.43, 31.01], [-3.7, 7.07, 30.02], [0.52, 11.74, 29.67], [-3.7, 3.71, 29.55], [0.51, 1.37, 28.23], [0.52, 11.65, 26.94], [2.62, 9.95, 26.74], [-3.7, 8.24, 26.54], [-3.7, 5.89, 25.24], [2.62, 9.82, 23.98], [-3.67, 8.16, 23.79], [-5.8, 6.45, 23.58], [0.57, 10.38, 22.25], [-3.69, 8.06, 20.84], [-5.85, 6.43, 20.83], [-3.63, 4.76, 20.69], [-1.6, 3.1, 31.01], [0.52, 7.07, 30.02], [-1.59, 5.42, 29.67], [0.51, 3.71, 29.55], [-1.6, 7.69, 28.23], [-1.59, 5.33, 26.94], [0.52, 3.62, 26.74], [0.52, 8.24, 26.54], [0.52, 5.89, 25.24], [0.52, 3.5, 23.98], [0.5, 8.16, 23.79], [-1.59, 6.45, 23.51], [-1.59, 4.04, 22.28], [0.51, 8.06, 20.84], [-1.59, 6.46, 20.75], [0.46, 4.76, 20.69]], "largest_force_eV_per_A": 0.028}, "run_times": ["structure search with the learned potential PET-MAD and D3 (144 atoms): 315 s on 16 vCPUs (AMD EPYC).", "r²SCAN+rVV10 relaxation of a slab in our DFT code, 5 runs (48 to 144 atoms): 22 to 272 s each on 16 vCPUs (AMD EPYC).", "r²SCAN+rVV10 single point of a slab in our DFT code, 5 runs (48 to 144 atoms): 39 to 265 s each on 16 vCPUs (AMD EPYC)."]}